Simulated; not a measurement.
{"formula": "C16H13BBrNO2", "space_group": "P2_1", "property": "relaxed structure and formation energy", "method": {"name": "r²SCAN+rVV10", "program": "dft", "known_error": "On molecular and organic crystals with hydrogen in our tests, none with a Hubbard U, it put 14 formation energies 0.1 eV per atom below their measured enthalpies, and made volumes 5% too small, on average. Its competing phases and elements may have used any of our builds. Put on one zero, their energies agreed within 0.13 meV per atom in nine of ten, but about one magnetic run in fifty ended in another state."}, "notes": ["The hull is built from a list of measured and predicted phases of these elements, in the same method. Most of those were relaxed by a learned potential and then loosely by DFT, which in a few left the potential's cell as it was.", "The formation energy leaves out zero-point energy, which matters with so much hydrogen.", "The cohesive energy is relative to free atoms, and not to free molecules.", "An organic compound can lie far above the hull and still keep, since its bonds change only over high barriers.", "The groups are judged by their atoms' distances, and leave out bonds to metals.", "A label such as C1 counts that element's sites, in the structure's order.", "Our list of phases has no other structure of this formula, so none was compared.", "In a crystal of molecules, the gap in r²SCAN+rVV10 was typically 35 to 45% narrower than by G₀W₀ in our tests."], "values": {"formation_energy_eV_per_atom": -0.156, "energy_above_hull_meV_per_atom": 265, "cohesive_energy_eV_per_atom": 5.21, "band_gap_eV": 3.23, "gap_is_direct": false, "least_direct_gap_eV": 3.36, "density_g_per_cm3": 1.68, "volume_Å3_per_atom": 9.95, "magnetic_order": "none", "covalent_groups_of_non_metals_per_formula_unit": {"C16H13BBrNO2": 1}, "dimensions_of_bonding": 0, "is_polar": true, "nearest_neighbours_Å": {"C–H": 1.08, "C–C": 1.33, "C–N": 1.34, "B–O": 1.37, "C–Br": 1.9}, "neighbours": {"C1, C3, C5, C6, C8, C12, C13 and C15": "1 H at 1.08 to 1.09 Å and 2 C at 1.33 to 1.49 Å (C–C–C 118 to 123°)", "C2": "3 C (1 at 1.39, 1 at 1.40 and 1 at 1.50 Å)", "C4 and C10": "1 N at 1.34 Å and 2 C at 1.40 to 1.49 Å", "C7 and C11": "1 H at 1.09 Å, 1 O at 1.45 to 1.46 Å and 2 C at 1.49 to 1.55 Å", "C9": "2 C at 1.40 Å (118° apart) and 1 B at 1.55 Å", "C14": "3 H at 1.09 Å and 1 C at 1.49 Å", "C16": "2 C at 1.39 Å (122° apart) and 1 Br at 1.90 Å", "H1, H2, H3, H4, H5, H6, H7, H8, H9, H10, H11, H12 and H13": "1 C at 1.08 to 1.09 Å", "B": "2 O at 1.37 Å (114° apart) and 1 C at 1.55 Å", "O1 and O2": "1 B at 1.37 Å and 1 C at 1.45 to 1.46 Å (B–O–C 108°)", "N": "2 C at 1.34 Å (119° apart)", "Br": "1 C at 1.90 Å"}, "lowest_mixture_of_other_formulas": [{"formula": "C", "share_of_atoms": 0.412}, {"formula": "CH4", "space_group": "I-43m", "share_of_atoms": 0.294, "formation_energy_eV_per_atom": -0.258, "structure_is_from": "the Materials Project"}, {"formula": "NH4Br", "space_group": "P-43m", "share_of_atoms": 0.176, "formation_energy_eV_per_atom": -0.6, "structure_is_from": "the Materials Project"}, {"formula": "HBO2", "space_group": "P2_1/c", "share_of_atoms": 0.118, "formation_energy_eV_per_atom": -2.038, "structure_is_from": "the Materials Project"}], "energy_above_that_mixture_meV_per_atom": 265}, "structure": {"cell": {"a": 4.061, "b": 10.594, "c": 15.76, "beta": 93.78}, "sites": [["C", "2a", -0.0262, 0, 0.1681], ["C", "2a", 0.0594, 0.2696, 0.8083], ["C", "2a", -0.0009, 0.6485, 0.1628], ["C", "2a", 0.0393, 0.8711, 0.1424], ["C", "2a", 0.1866, 0.5269, 0.7629], ["C", "2a", 0.2061, 0.9468, 0.5457], ["C", "2a", 0.2195, 0.2899, 0.7262], ["C", "2a", 0.1599, 0.6322, 0.0885], ["C", "2a", 0.2104, 0.8417, 0.4919], ["C", "2a", 0.2576, 0.7388, 0.0445], ["C", "2a", 0.3111, 0.4282, 0.7058], ["C", "2a", 0.3668, 0.9453, 0.6261], ["C", "2a", 0.3862, 0.7348, 0.5207], ["C", "2a", 0.4316, 0.728, 0.9642], ["C", "2a", 0.4514, 0.2307, 0.3989], ["C", "2a", 0.5329, 0.8362, 0.6527], ["H", "2a", 0.0797, 0.0673, 0.8018], ["H", "2a", 0.0718, 0.0309, 0.5248], ["H", "2a", 0.0645, 0.0739, 0.1283], ["H", "2a", 0.23, 0.6238, 0.7446], ["H", "2a", 0.2081, 0.5387, 0.0642], ["H", "2a", 0.3599, 0.0267, 0.6674], ["H", "2a", 0.2703, 0.7593, 0.9099], ["H", "2a", 0.3151, 0.1474, 0.3774], ["H", "2a", 0.3539, 0.2904, 0.0327], ["H", "2a", 0.4374, 0.2296, 0.7243], ["H", "2a", 0.3956, 0.6523, 0.4801], ["H", "2a", 0.5088, 0.6314, 0.9526], ["H", "2a", 0.4217, 0.9381, 0.2965], ["B", "2a", 0.0137, 0.8465, 0.4046], ["O", "2a", 0.0054, 0.7514, 0.3453], ["O", "2a", 0.1682, 0.4503, 0.6205], ["N", "2a", 0.1952, 0.856, 0.0707], ["Br", "2a", 0.2645, 0.3318, 0.235]], "relaxed_in": "r²SCAN+rVV10", "before_relaxation": {"source": "a measured one from the Crystallography Open Database", "space_group": "P2_1", "cell": {"a": 4.32, "b": 10.637, "c": 16.09, "beta": 94.11}, "sites": [["C", "2a", 0.0025, 0, 0.1681], ["C", "2a", 0.025, 0.2711, 0.8128], ["C", "2a", 0.0327, 0.6539, 0.1584], ["C", "2a", 0.0641, 0.8736, 0.1408], ["C", "2a", 0.1513, 0.5248, 0.7649], ["C", "2a", 0.1764, 0.943, 0.539], ["C", "2a", 0.1806, 0.2903, 0.7329], ["C", "2a", 0.1849, 0.6418, 0.0858], ["C", "2a", 0.1988, 0.8434, 0.4844], ["C", "2a", 0.2705, 0.7473, 0.0449], ["C", "2a", 0.2748, 0.4234, 0.7117], ["C", "2a", 0.319, 0.9424, 0.6173], ["C", "2a", 0.3788, 0.7422, 0.5119], ["C", "2a", 0.4412, 0.7397, 0.9648], ["C", "2a", 0.4714, 0.239, 0.408], ["C", "2a", 0.4941, 0.8406, 0.6428], ["H", "2a", 0.0287, 0.0831, 0.8131], ["H", "2a", 0.0596, 0.0128, 0.5216], ["H", "2a", 0.0732, 0.067, 0.1375], ["H", "2a", 0.1832, 0.6083, 0.7505], ["H", "2a", 0.2283, 0.5625, 0.0652], ["H", "2a", 0.2976, 0.0103, 0.6528], ["H", "2a", 0.3198, 0.7804, 0.9203], ["H", "2a", 0.3523, 0.1701, 0.3899], ["H", "2a", 0.3611, 0.2807, 0.0268], ["H", "2a", 0.3644, 0.2361, 0.7336], ["H", "2a", 0.4009, 0.6744, 0.4763], ["H", "2a", 0.4717, 0.6531, 0.9506], ["H", "2a", 0.4981, 0.9285, 0.2844], ["B", "2a", 0.0246, 0.8439, 0.3969], ["O", "2a", 0.035, 0.7538, 0.3382], ["O", "2a", 0.1627, 0.4444, 0.6264], ["N", "2a", 0.2129, 0.8598, 0.0708], ["Br", "2a", 0.3135, 0.3363, 0.2466]]}}, "measured": ["Measured at an unlisted temperature: a = 4.320 Å, b = 10.637 Å, c = 16.090 Å and β = 94.11° (Chopard et al., RSC Adv., 2012; COD 7238453). The relaxed volume is 8.3% smaller. In the measured cell, the relaxed fractional coordinates put every atom but H within 0.28 Å of its measured place, and every H within 0.42 Å. A measured place of H is often rough, above all where it was found with X-rays, which hardly see H and put it too near the atom that it is bonded to. One C atom's nearest N in the measured crystal lies at 1.30 Å, and in the relaxed one those two lie 1.34 Å apart. Either the calculation or the measurement may be at fault, since published coordinates are often much less sure than the cell."], "notes_on_the_results": {"notes": ["DFT reaches this structure both by itself and after a learned potential has taken the relaxation's first steps. No distortion of lower symmetry was looked for, except any that an order of spins or orbitals brings, so the crystal may be unstable against one.", "Its volume ends 8% smaller than in the measured structure from which it began. The calculation leaves out thermal and zero-point expansion.", "The strongest bonds, judged by their lengths, form separate C₁₆H₁₃BO₂NBr groups, and the shortest contact between those is H–H at 2.29 Å. Between atoms other than H it is C–O at 3.37 Å.", "The formation energy is relative to graphite, H₂ molecules, α-rhombohedral B, O₂ molecules, N₂ molecules and solid Br₂.", "No moments survive from a start with parallel spins.", "The band gap is indirect, from the zone-boundary point k = (0.5, 0, 0) to Γ. The least direct gap lies at Γ. Here k is in the reciprocal axes of the conventional cell."]}, "run_times": {"relaxation_and_ground_state": ["The learned potential PET-MAD, first guess at the structure, which DFT may not use (68 atoms): 34 s on 4 vCPUs (Intel Xeon).", "r²SCAN+rVV10 single point, 2 runs (68 atoms, 16 k-points, spin-polarised): 12 to 31 s each on 16 vCPUs.", "r²SCAN+rVV10 relaxation, 5 runs (68 atoms): from 6 s (8 k-points, 2 steps) to 57 s (16 k-points, 16 steps) on 16 vCPUs, summing to 2.5 min.", "r²SCAN+rVV10 single point with band energies, 3 runs (68 atoms, 20 k-points): from 12 s (bands at 15 k-points) to 34 s (bands at 55 k-points) on 16 vCPUs (AMD EPYC), summing to 59 s.", "Together these used 70 vCPU-minutes."]}}